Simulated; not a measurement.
{"formula": "Ta3Cr3N", "space_group": "Fd-3m", "property": "Raman spectrum", "method": {"name": "harmonic modes at Γ, from force constants by displacements in r²SCAN", "program": "The DFT code, with our own scripts for the modes and their symmetries", "known_error": "In our tests on 8 metals, half of 23 measured Raman lines were met within 2.1%, but three were 13 to 15% off."}, "notes": ["The lines' areas aren't calculated.", "Scattering by magnons is left out.", "The k-points can move a metal's low modes far: in our tests a denser mesh raised one by half in one metal, and made a large imaginary one real in another.", "The values leave out spin–orbit coupling.", "The remaining notes are on the crystal's structure and ground state.", "r²SCAN can give a metal moments that are too large, or that the real one lacks, and can choose the wrong order.", "r²SCAN puts the magnetic metals Cr, Fe and Co too low in energy beside many of their compounds, so this crystal's energy above the hull may be too high."], "caution": "Some of these results are doubtful; see the notes after them.", "values": {"lines_allowed_by_symmetry": 9, "strongest_line_cm-1": null, "strongest_line_percent_of_area": null, "strongest_line_efficiency_1e-9_per_cm_per_sr": null, "total_efficiency_1e-9_per_cm_per_sr": null, "lines": [{"frequency_cm-1": 112, "symmetry": "Eg", "kinetic_energy_and_motion": "Ta 98%"}, {"frequency_cm-1": 123, "symmetry": "T2g", "kinetic_energy_and_motion": "Ta 100%"}, {"frequency_cm-1": 149, "symmetry": "T2g", "kinetic_energy_and_motion": "Ta 94%"}, {"frequency_cm-1": 169, "symmetry": "A1g", "kinetic_energy_and_motion": "Ta 99%"}, {"frequency_cm-1": 216, "symmetry": "T2g", "kinetic_energy_and_motion": "Ta 79%, Cr 21%"}, {"frequency_cm-1": 228, "symmetry": "T2g", "kinetic_energy_and_motion": "Cr 73%, Ta 27%"}, {"frequency_cm-1": 233, "symmetry": "Eg", "kinetic_energy_and_motion": "Cr 98%"}, {"frequency_cm-1": 266, "symmetry": "T2g", "kinetic_energy_and_motion": "Cr 99%"}, {"frequency_cm-1": 308, "symmetry": "A1g", "kinetic_energy_and_motion": "Cr 99%"}], "optical_modes_by_where_symmetry_allows_them": {"Raman": "2A1g + 2Eg + 5T2g", "infrared": "8T1u", "neither Raman nor infrared": "4A2u + 4Eu + 3T1g + 5T2u"}}, "structure": {"origin_choice": 2, "cell": {"a": 11.407}, "sites": [["Ta", "48f", 0.4321, 0.125, 0.125], ["Cr", "16c", 0, 0, 0], ["Cr", "32e", 0.2042, 0.2042, 0.2042], ["N", "16d", 0.5, 0.5, 0.5]], "relaxed_in": "r²SCAN", "starting_structure": "a calculated one from the Materials Project"}, "ground_state": {"method": "r²SCAN", "program": "dft", "energy_above_hull_meV_per_atom": 40, "magnetic_order": "ferrimagnetic"}, "notes_on_the_results": {"notes": ["In r²SCAN the crystal has no gap, so any laser would be in resonance.", "A separate calculation of its harmonic spectrum, by frozen waves, found no imaginary mode at its own wavevectors."]}, "run_times": {"this_property": ["r²SCAN finite-difference Γ-point phonons with their ground state (28 atoms, 6×6×6 k-mesh, spin-polarised): 53 min on 16 vCPUs (Intel Xeon)."]}}